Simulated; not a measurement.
{"material": "Li on diamond(001)", "family": "contacts to diamond", "design": {"semiconductor": "diamond", "face": "(001)", "contact": "Li", "termination": null}, "name": "Li on diamond(001)", "semiconductor": "diamond", "semiconductor_face": "(001)", "contact": "Li", "contact_structure": "bcc", "contact_space_group": "Im-3m", "spin": "none, so any magnetic order is left out", "terminating_element": null, "segregated_element": null, "method": "Periodic cells of alternating semiconductor and contact, each with two interfaces and its own orientation of the contact, which takes the strain. The learned potential PET-MAD chose each cell's endings and arrangement. Our DFT code then relaxed all but the semiconductor's middle in r²SCAN (PAW, 480 eV). A barrier joins r²SCAN's Fermi level to the bulk's HSE06 band edges through the electrostatic potential in that middle, with spin–orbit coupling in the valence edge. It and the interface energy are means of the cell's two interfaces. The interface energy is against the bulk semiconductor and the strained contact, whose strain energy is the learned potential's, at the chemical potentials given, which are in the middle of any range that is left free, and against the pure element for any added atoms. That with no reservoir has each cell at the potentials that favour it least, of those that the two crystals allow. A relaxation has settled once its forces are under 0.12 eV/Å and the next step promises under 0.03 eV, or once they are under 0.35 eV/Å and two steps have gained under 0.03 eV.", "check_against_measurements": {"summary": "This method failed its comparison with measurements on such contacts. Against published hole barriers of 38 contacts on bare or terminated diamond, it was 0.62 eV off (root mean square), and 0.31 eV too high on average. The difference between two contacts or terminations was 0.66 eV off, which ties with the 0.67 eV of predicting none. Compounds and interface energies are unchecked. That comparison came before terminated faces were made to keep their order, and a rerun of most of those cases was no better. The calculated gap is 5.30 eV, against a measured 5.47 (as quoted by Baumann and Nemanich, Journal of Applied Physics 83, 2072, 1998). So these values are this method's, and aren't known to be a real contact's.", "properties": {}}, "notes": ["every interface is clean and at 0 K; the search lets the outer 3 to 4 Å of each crystal mix, which for a reactive metal can take up most or all of the contact, as that may be only 11 Å thick", "the search is short and can miss the lowest arrangement, and the barriers have no image lowering or band bending", "the k-mesh is shifted to leave out the zone's centre, so states at a band's very edge aren't sampled; a negative barrier means that the Fermi level lies in the band, and its size is rough", "VASP supplied the band edges' small steps from the k-mesh to the true extrema, and the spin–orbit shift"], "electron_barrier_eV": 4.55, "hole_barrier_eV": 0.75, "hse06_band_gap_eV": 5.3, "interface_energy_J_per_m2": 2.53, "interface_energy_with_no_reservoir_J_per_m2": 2.53, "values_are": "means over the cells", "cells_without_a_result": 0, "barrier_standard_error_eV": 0.08, "barrier_standard_error_is": "from the 0.14 eV by which such a contact's cells usually scatter", "chemical_potentials_against_the_elements_eV": {"C": 0.0, "Li": 0.0}, "cells": [{"contact_face": "(110)", "contact_strains_percent": [2.4, -3.4], "area_angstrom2": 25.4, "formula": "C80Li20", "electron_barrier_eV": 4.58, "hole_barrier_eV": 0.72, "interface_energy_J_per_m2": 2.48, "k_mesh": [6, 6, 1], "largest_force_eV_per_angstrom": 0.124, "relaxation_settled": true, "thickest_mixed_layer_angstrom": 0.0, "contact_atoms": 20, "contact_atoms_over_3.6_angstrom_from_the_semiconductors": 12, "structure_from_the_learned_potential": {"lattice_angstrom": [[-5.035, 0.0, 0.0], [-2.518, -5.035, 0.0], [0.179, -0.464, 32.831]], "species": ["Li", "Li", "Li", "Li", "Li", "Li", "Li", "C", "C", "C", "C", "C", "C", "C", "C", "C", "C", "C", "C", "C", "C", "C", "C", "C", "C", "C", "C", "C", "C", "C", "C", "C", "C", "C", "C", "C", "C", "C", "C", "C", "C", "C", "C", "C", "C", "C", "C", "C", "C", "C", "C", "C", "C", "C", "C", "C", "C", "C", "C", "C", "C", "C", "C", "C", "C", "C", "C", "C", "C", "C", "C", "C", "C", "C", "C", "C", "C", "C", "C", "C", "C", "C", "C", "C", "C", "C", "C", "Li", "Li", "Li", "Li", "Li", "Li", "Li", "Li", "Li", "Li", "Li", "Li", "Li"], "cartesian_positions_angstrom": [[-5.028, -1.596, -14.074], [-2.519, -3.399, -14.085], [-5.026, -5.024, -13.825], [-3.774, -2.512, -11.258], [-1.26, -2.512, -11.262], [-6.296, -5.033, -10.71], [-3.767, -5.031, -10.706], [-2.511, -3.372, -9.765], [-5.036, -3.37, -9.766], [-2.518, -1.664, -9.762], [-5.046, -1.664, -9.769], [-1.261, -1.356, -8.921], [-6.288, -3.685, -8.924], [-3.787, -1.361, -8.93], [-3.772, -3.683, -8.931], [-1.259, 0.002, -8.091], [-3.776, -0.004, -8.087], [-6.292, -2.526, -7.92], [-3.779, -2.52, -7.915], [-5.038, 0.003, -7.169], [-5.03, -5.038, -7.171], [-5.04, -2.524, -7.068], [-2.516, -2.52, -7.07], [-5.039, -1.249, -6.231], [-2.516, -1.244, -6.231], [-5.042, -3.794, -6.228], [-2.515, -3.79, -6.229], [-1.26, -1.239, -5.347], [-3.776, -1.248, -5.347], [-3.774, -3.794, -5.343], [-6.3, -3.793, -5.342], [-1.263, -2.517, -4.464], [-3.771, -2.519, -4.456], [-1.257, -0.005, -4.444], [-3.78, 0.002, -4.446], [-2.518, -5.036, -3.561], [-5.036, -5.036, -3.561], [-5.036, -2.518, -3.561], [-2.518, -2.518, -3.561], [-2.518, -3.777, -2.67], [-5.036, -3.777, -2.67], [-5.036, -1.259, -2.67], [-2.518, -1.259, -2.67], [-3.777, -1.259, -1.78], [-1.259, -1.259, -1.78], [-3.777, -3.777, -1.78], [-6.294, -3.777, -1.78], [-6.294, -5.036, -0.89], [-3.777, -5.036, -0.89], [-3.777, -2.518, -0.89], [-1.259, -2.518, -0.89], [-2.518, -2.518, 0.0], [-5.036, -2.518, 0.0], [-2.518, -5.036, 0.0], [-2.518, 0.0, 0.0], [-2.518, -1.259, 0.89], [-5.036, -1.259, 0.89], [-2.518, -3.777, 0.89], [-5.036, -3.777, 0.89], [-6.294, -3.777, 1.78], [-3.777, -3.777, 1.78], [-3.777, -1.259, 1.78], [-1.259, -1.259, 1.78], [-1.259, -2.518, 2.67], [-3.777, -2.518, 2.67], [-3.777, 0.0, 2.67], [-1.259, 0.0, 2.67], [-5.036, -5.036, 3.561], [-2.518, -5.036, 3.561], [-2.518, -2.518, 3.561], [-5.036, -2.518, 3.561], [-2.523, -1.26, 4.407], [-5.038, -1.26, 4.404], [-5.035, -3.777, 4.504], [-2.523, -3.775, 4.503], [-1.261, -1.261, 5.25], [-3.781, -1.256, 5.252], [-6.297, -3.778, 5.418], [-3.779, -3.778, 5.422], [-1.262, -2.423, 6.259], [-3.774, -0.094, 6.259], [-1.258, -0.098, 6.26], [-3.784, -2.422, 6.256], [-5.031, -0.399, 7.099], [-2.523, -2.115, 7.097], [-2.518, -0.398, 7.1], [-5.038, -2.117, 7.101], [-6.296, -3.768, 8.049], [-3.764, -3.769, 8.044], [-3.778, -1.251, 8.592], [-1.259, -1.25, 8.59], [-5.016, -3.775, 11.13], [-2.504, -2.177, 11.349], [-5.024, -0.358, 11.39], [-5.333, -2.171, 13.788], [-2.835, -3.767, 13.881], [-2.811, -0.395, 13.759], [-5.222, -3.853, 16.363], [-0.208, -0.47, 16.247], [-2.7, -2.072, 16.337]]}, "structure_relaxed_in_r2scan": {"lattice_angstrom": [[-5.035, 0.0, 0.0], [-2.518, -5.035, 0.0], [0.048, -0.531, 32.321]], "species": ["Li", "Li", "Li", "Li", "Li", "Li", "Li", "C", "C", "C", "C", "C", "C", "C", "C", "C", "C", "C", "C", "C", "C", "C", "C", "C", "C", "C", "C", "C", "C", "C", "C", "C", "C", "C", "C", "C", "C", "C", "C", "C", "C", "C", "C", "C", "C", "C", "C", "C", "C", "C", "C", "C", "C", "C", "C", "C", "C", "C", "C", "C", "C", "C", "C", "C", "C", "C", "C", "C", "C", "C", "C", "C", "C", "C", "C", "C", "C", "C", "C", "C", "C", "C", "C", "C", "C", "C", "C", "Li", "Li", "Li", "Li", "Li", "Li", "Li", "Li", "Li", "Li", "Li", "Li", "Li"], "cartesian_positions_angstrom": [[-5.044, -1.514, -13.829], [-2.53, -3.338, -13.925], [-5.04, -4.954, -13.403], [-3.776, -2.522, -11.239], [-1.261, -2.524, -11.242], [-6.314, -5.037, -10.636], [-3.759, -5.039, -10.636], [-2.517, -3.367, -9.751], [-5.035, -3.368, -9.748], [-2.519, -1.667, -9.749], [-5.037, -1.668, -9.753], [-1.26, -1.352, -8.916], [-6.293, -3.685, -8.915], [-3.778, -1.351, -8.916], [-3.776, -3.683, -8.915], [-1.26, 0.0, -8.097], [-3.78, -0.001, -8.095], [-6.294, -2.518, -7.92], [-3.777, -2.517, -7.92], [-5.038, -0.001, -7.171], [-5.037, -5.036, -7.174], [-5.036, -2.518, -7.07], [-2.518, -2.519, -7.07], [-5.034, -1.245, -6.228], [-2.518, -1.246, -6.23], [-5.036, -3.791, -6.23], [-2.517, -3.791, -6.228], [-1.259, -1.245, -5.342], [-3.776, -1.246, -5.339], [-3.778, -3.792, -5.342], [-6.294, -3.79, -5.34], [-1.259, -2.516, -4.456], [-3.777, -2.52, -4.456], [-1.259, -0.001, -4.445], [-3.776, -0.0, -4.446], [-2.518, -5.036, -3.561], [-5.036, -5.036, -3.561], [-5.036, -2.518, -3.561], [-2.518, -2.518, -3.561], [-2.518, -3.777, -2.67], [-5.036, -3.777, -2.67], [-5.036, -1.259, -2.67], [-2.518, -1.259, -2.67], [-3.777, -1.259, -1.78], [-1.259, -1.259, -1.78], [-3.777, -3.777, -1.78], [-6.294, -3.777, -1.78], [-6.294, -5.036, -0.89], [-3.777, -5.036, -0.89], [-3.777, -2.518, -0.89], [-1.259, -2.518, -0.89], [-2.518, -2.518, 0.0], [-5.036, -2.518, 0.0], [-2.518, -5.036, 0.0], [-2.518, 0.0, 0.0], [-2.518, -1.259, 0.89], [-5.036, -1.259, 0.89], [-2.518, -3.777, 0.89], [-5.036, -3.777, 0.89], [-6.294, -3.777, 1.78], [-3.777, -3.777, 1.78], [-3.777, -1.259, 1.78], [-1.259, -1.259, 1.78], [-1.259, -2.518, 2.67], [-3.777, -2.518, 2.67], [-3.777, 0.0, 2.67], [-1.259, 0.0, 2.67], [-5.036, -5.036, 3.561], [-2.518, -5.036, 3.561], [-2.518, -2.518, 3.561], [-5.036, -2.518, 3.561], [-2.519, -1.259, 4.409], [-5.035, -1.259, 4.409], [-5.035, -3.776, 4.5], [-2.517, -3.776, 4.499], [-1.26, -1.259, 5.258], [-3.777, -1.259, 5.26], [-6.294, -3.774, 5.425], [-3.776, -3.778, 5.425], [-1.258, -2.425, 6.252], [-3.775, -0.09, 6.25], [-1.258, -0.092, 6.251], [-3.777, -2.427, 6.251], [-5.034, -0.407, 7.087], [-2.518, -2.109, 7.088], [-2.517, -0.407, 7.085], [-5.035, -2.11, 7.086], [-6.314, -3.776, 7.974], [-3.762, -3.776, 7.975], [-3.778, -1.256, 8.581], [-1.257, -1.257, 8.583], [-5.052, -3.807, 10.794], [-2.536, -2.2, 11.256], [-5.062, -0.395, 11.328], [-5.261, -2.248, 13.585], [-2.764, -3.761, 13.777], [-2.74, -0.391, 13.556], [-5.182, -3.885, 16.226], [-0.169, -0.518, 15.995], [-2.675, -2.027, 16.185]]}}, {"contact_face": "(100)", "contact_strains_percent": [2.4, 2.4], "area_angstrom2": 25.4, "formula": "C84Li16", "electron_barrier_eV": 4.58, "hole_barrier_eV": 0.71, "interface_energy_J_per_m2": 2.54, "k_mesh": [6, 6, 1], "largest_force_eV_per_angstrom": 0.162, "relaxation_settled": true, "thickest_mixed_layer_angstrom": 0.0, "contact_atoms": 16, "contact_atoms_over_3.6_angstrom_from_the_semiconductors": 8, "structure_from_the_learned_potential": {"lattice_angstrom": [[5.035, 0.0, 0.0], [0.0, 5.035, 0.0], [-1.314, 1.398, 30.227]], "species": ["Li", "Li", "Li", "Li", "C", "C", "C", "C", "C", "C", "C", "C", "C", "C", "C", "C", "C", "C", "C", "C", "C", "C", "C", "C", "C", "C", "C", "C", "C", "C", "C", "C", "C", "C", "C", "C", "C", "C", "C", "C", "C", "C", "C", "C", "C", "C", "C", "C", "C", "C", "C", "C", "C", "C", "C", "C", "C", "C", "C", "C", "C", "C", "C", "C", "C", "C", "C", "C", "C", "C", "C", "C", "C", "C", "C", "C", "C", "C", "C", "C", "C", "C", "C", "C", "C", "C", "C", "C", "Li", "Li", "Li", "Li", "Li", "Li", "Li", "Li", "Li", "Li", "Li", "Li"], "cartesian_positions_angstrom": [[2.362, -0.018, -10.405], [2.668, 2.51, -10.388], [0.073, 2.538, -9.79], [4.982, 0.017, -9.735], [1.672, 1.261, -8.878], [1.668, 3.774, -8.878], [3.371, 3.78, -8.879], [3.37, 1.253, -8.881], [1.357, -0.0, -8.034], [1.36, 2.519, -8.034], [3.677, 0.0, -8.033], [3.68, 2.515, -8.04], [0.0, 2.52, -7.207], [-0.0, 0.002, -7.204], [2.517, 0.0, -7.026], [2.522, 2.518, -7.027], [5.035, 1.261, -6.283], [5.038, 3.778, -6.283], [2.519, 3.776, -6.178], [2.52, 1.258, -6.178], [1.247, 3.777, -5.339], [3.791, 3.775, -5.34], [1.247, 1.257, -5.34], [3.791, 1.259, -5.338], [1.245, 2.517, -4.45], [1.246, 5.035, -4.448], [3.79, 5.034, -4.45], [3.79, 2.517, -4.449], [2.518, 2.518, -3.561], [2.518, 0.0, -3.561], [0.0, 2.518, -3.561], [0.0, 0.0, -3.561], [2.518, 3.777, -2.67], [2.518, 1.259, -2.67], [0.0, 3.777, -2.67], [0.0, 1.259, -2.67], [3.777, 1.259, -1.78], [3.777, 3.777, -1.78], [1.259, 1.259, -1.78], [1.259, 3.777, -1.78], [3.777, 2.518, -0.89], [3.777, 5.036, -0.89], [1.259, 2.518, -0.89], [1.259, 5.036, -0.89], [0.0, 0.0, 0.0], [0.0, 2.518, 0.0], [2.518, 0.0, 0.0], [2.518, 2.518, 0.0], [0.0, 1.259, 0.89], [0.0, 3.777, 0.89], [2.518, 1.259, 0.89], [2.518, 3.777, 0.89], [1.259, 3.777, 1.78], [1.259, 1.259, 1.78], [3.777, 3.777, 1.78], [3.777, 1.259, 1.78], [1.259, 0.0, 2.67], [1.259, 2.518, 2.67], [3.777, 0.0, 2.67], [3.777, 2.518, 2.67], [2.518, 2.518, 3.561], [2.518, 0.0, 3.561], [5.036, 2.518, 3.561], [5.036, 0.0, 3.561], [-0.002, 1.246, 4.447], [2.515, 3.79, 4.446], [2.52, 1.245, 4.449], [0.003, 3.789, 4.448], [1.257, 1.249, 5.335], [3.776, 3.787, 5.333], [3.778, 1.247, 5.337], [1.26, 3.786, 5.338], [1.257, 2.518, 6.182], [3.775, 2.518, 6.178], [3.776, 5.036, 6.28], [1.258, -0.0, 6.277], [2.517, 2.515, 7.025], [-0.003, 2.521, 7.025], [0.0, 5.036, 7.203], [2.515, 5.036, 7.202], [2.521, 3.677, 8.029], [2.519, 1.358, 8.036], [-0.001, 1.358, 8.027], [0.001, 3.683, 8.033], [3.783, 1.663, 8.877], [1.254, 1.665, 8.875], [1.265, 3.37, 8.872], [3.776, 3.371, 8.874], [2.531, 4.984, 9.729], [0.01, 0.08, 9.81], [-0.009, 2.67, 10.367], [2.518, 2.358, 10.409], [2.526, 4.15, 12.668], [5.173, 1.044, 12.758], [2.667, 1.525, 14.277], [4.975, 3.657, 14.251], [2.341, 3.961, 15.924], [5.244, 1.232, 15.957], [2.813, 1.393, 17.519], [4.759, 3.788, 17.461]]}, "structure_relaxed_in_r2scan": {"lattice_angstrom": [[5.035, 0.0, 0.0], [0.0, 5.035, 0.0], [-1.234, 2.426, 30.004]], "species": ["Li", "Li", "Li", "Li", "C", "C", "C", "C", "C", "C", "C", "C", "C", "C", "C", "C", "C", "C", "C", "C", "C", "C", "C", "C", "C", "C", "C", "C", "C", "C", "C", "C", "C", "C", "C", "C", "C", "C", "C", "C", "C", "C", "C", "C", "C", "C", "C", "C", "C", "C", "C", "C", "C", "C", "C", "C", "C", "C", "C", "C", "C", "C", "C", "C", "C", "C", "C", "C", "C", "C", "C", "C", "C", "C", "C", "C", "C", "C", "C", "C", "C", "C", "C", "C", "C", "C", "C", "C", "Li", "Li", "Li", "Li", "Li", "Li", "Li", "Li", "Li", "Li", "Li", "Li"], "cartesian_positions_angstrom": [[2.505, 0.006, -10.351], [2.542, 2.528, -10.377], [0.009, 2.53, -9.743], [5.032, 0.01, -9.714], [1.678, 1.262, -8.87], [1.674, 3.777, -8.864], [3.364, 3.779, -8.87], [3.369, 1.262, -8.864], [1.357, 0.0, -8.029], [1.358, 2.521, -8.03], [3.685, 0.002, -8.026], [3.683, 2.52, -8.028], [0.004, 2.523, -7.208], [0.005, 0.001, -7.208], [2.52, 0.0, -7.034], [2.518, 2.52, -7.035], [5.036, 1.262, -6.289], [5.038, 3.78, -6.285], [2.519, 3.776, -6.182], [2.518, 1.26, -6.184], [1.249, 3.777, -5.34], [3.789, 3.778, -5.341], [1.246, 1.26, -5.341], [3.79, 1.258, -5.342], [1.247, 2.518, -4.45], [1.245, 5.035, -4.451], [3.79, 5.035, -4.45], [3.788, 2.517, -4.451], [2.518, 2.518, -3.561], [2.518, 0.0, -3.561], [0.0, 2.518, -3.561], [0.0, 0.0, -3.561], [2.518, 3.777, -2.67], [2.518, 1.259, -2.67], [0.0, 3.777, -2.67], [0.0, 1.259, -2.67], [3.777, 1.259, -1.78], [3.777, 3.777, -1.78], [1.259, 1.259, -1.78], [1.259, 3.777, -1.78], [3.777, 2.518, -0.89], [3.777, 5.036, -0.89], [1.259, 2.518, -0.89], [1.259, 5.036, -0.89], [0.0, 0.0, 0.0], [0.0, 2.518, 0.0], [2.518, 0.0, 0.0], [2.518, 2.518, 0.0], [0.0, 1.259, 0.89], [0.0, 3.777, 0.89], [2.518, 1.259, 0.89], [2.518, 3.777, 0.89], [1.259, 3.777, 1.78], [1.259, 1.259, 1.78], [3.777, 3.777, 1.78], [3.777, 1.259, 1.78], [1.259, 0.0, 2.67], [1.259, 2.518, 2.67], [3.777, 0.0, 2.67], [3.777, 2.518, 2.67], [2.518, 2.518, 3.561], [2.518, 0.0, 3.561], [5.036, 2.518, 3.561], [5.036, 0.0, 3.561], [0.002, 1.245, 4.452], [2.518, 3.788, 4.451], [2.518, 1.248, 4.45], [0.001, 3.79, 4.451], [1.26, 1.246, 5.341], [3.776, 3.789, 5.34], [3.777, 1.247, 5.338], [1.26, 3.787, 5.341], [1.262, 2.517, 6.184], [3.779, 2.517, 6.183], [3.779, 5.037, 6.284], [1.26, 0.0, 6.286], [2.52, 2.516, 7.033], [0.002, 2.517, 7.033], [0.0, 5.036, 7.206], [2.517, 5.036, 7.204], [2.518, 3.682, 8.025], [2.517, 1.354, 8.03], [-0.005, 1.352, 8.026], [-0.003, 3.684, 8.026], [3.777, 1.668, 8.868], [1.252, 1.672, 8.866], [1.261, 3.361, 8.863], [3.772, 3.362, 8.864], [2.52, 4.986, 9.729], [-0.012, 0.05, 9.73], [-0.016, 2.662, 10.368], [2.529, 2.373, 10.365], [2.502, 4.041, 12.575], [5.195, 0.996, 12.579], [2.734, 1.409, 14.283], [4.93, 3.587, 14.269], [2.305, 3.824, 15.986], [5.321, 1.097, 15.979], [2.912, 1.205, 17.614], [4.702, 3.629, 17.604]]}}, {"contact_face": "(310)", "contact_strains_percent": [2.4, -2.8], "area_angstrom2": 38.0, "formula": "C132Li22", "electron_barrier_eV": 4.49, "hole_barrier_eV": 0.8, "interface_energy_J_per_m2": 2.56, "k_mesh": [6, 4, 1], "largest_force_eV_per_angstrom": 0.188, "relaxation_settled": true, "thickest_mixed_layer_angstrom": 0.0, "contact_atoms": 22, "contact_atoms_over_3.6_angstrom_from_the_semiconductors": 7, "structure_from_the_learned_potential": {"lattice_angstrom": [[2.518, 5.035, 0.0], [-5.035, 5.035, 0.0], [-0.351, 0.588, 29.989]], "species": ["Li", "Li", "Li", "Li", "Li", "Li", "C", "C", "C", "C", "C", "C", "C", "C", "C", "C", "C", "C", "C", "C", "C", "C", "C", "C", "C", "C", "C", "C", "C", "C", "C", "C", "C", "C", "C", "C", "C", "C", "C", "C", "C", "C", "C", "C", "C", "C", "C", "C", "C", "C", "C", "C", "C", "C", "C", "C", "C", "C", "C", "C", "C", "C", "C", "C", "C", "C", "C", "C", "C", "C", "C", "C", "C", "C", "C", "C", "C", "C", "C", "C", "C", "C", "C", "C", "C", "C", "C", "C", "C", "C", "C", "C", "C", "C", "C", "C", "C", "C", "C", "C", "C", "C", "C", "C", "C", "C", "C", "C", "C", "C", "C", "C", "C", "C", "C", "C", "C", "C", "C", "C", "C", "C", "C", "C", "C", "C", "C", "C", "C", "C", "C", "C", "C", "C", "C", "C", "C", "C", "Li", "Li", "Li", "Li", "Li", "Li", "Li", "Li", "Li", "Li", "Li", "Li", "Li", "Li", "Li", "Li"], "cartesian_positions_angstrom": [[-1.275, 2.474, -11.302], [1.253, 2.532, -11.222], [-1.232, 7.541, -11.249], [-3.79, 5.042, -10.753], [-1.279, 5.03, -10.693], [1.271, 5.047, -10.62], [-0.003, 6.697, -9.769], [-2.517, 3.379, -9.781], [-0.004, 1.662, -9.771], [-2.52, 6.698, -9.77], [-2.518, 8.413, -9.771], [-0.007, 3.362, -9.766], [-1.262, 3.684, -8.926], [-3.779, 6.388, -8.928], [-1.265, 1.356, -8.926], [-1.263, 6.385, -8.928], [-1.256, 8.715, -8.932], [1.257, 3.68, -8.922], [-1.261, 5.038, -8.094], [-3.778, 5.029, -8.094], [1.257, 5.039, -8.091], [-1.261, 2.515, -7.914], [1.257, 2.516, -7.918], [-1.254, 7.553, -7.919], [-0.001, 5.037, -7.177], [-5.039, 5.033, -7.165], [-2.518, 5.038, -7.174], [-2.517, 7.55, -7.069], [-0.002, 7.553, -7.067], [0.001, 2.521, -7.064], [0.001, 1.248, -6.229], [-2.523, 8.817, -6.227], [-2.52, 6.28, -6.234], [-0.005, 3.793, -6.231], [-0.002, 6.283, -6.224], [-2.519, 3.789, -6.234], [-3.781, 3.792, -5.346], [-3.776, 6.285, -5.339], [1.265, 6.278, -5.344], [-1.26, 3.789, -5.344], [-1.269, 6.278, -5.342], [1.253, 3.792, -5.339], [-1.262, 7.55, -4.456], [-3.774, 7.556, -4.453], [-1.257, 2.52, -4.457], [-1.264, 5.032, -4.448], [-3.775, 5.036, -4.438], [1.262, 5.039, -4.44], [0.0, 0.0, -3.561], [0.0, 2.518, -3.561], [0.0, 5.036, -3.561], [0.0, 7.553, -3.561], [-2.518, 5.036, -3.561], [-2.518, 7.553, -3.561], [0.0, 1.259, -2.67], [0.0, 3.777, -2.67], [0.0, 6.294, -2.67], [-2.518, 3.777, -2.67], [-2.518, 6.294, -2.67], [-2.518, 8.812, -2.67], [-1.259, 8.812, -1.78], [-3.777, 6.294, -1.78], [1.259, 3.777, -1.78], [-1.259, 1.259, -1.78], [-1.259, 3.777, -1.78], [-1.259, 6.294, -1.78], [-3.777, 5.036, -0.89], [-3.777, 7.553, -0.89], [1.259, 5.036, -0.89], [-1.259, 2.518, -0.89], [-1.259, 5.036, -0.89], [-1.259, 7.553, -0.89], [0.0, 7.553, 0.0], [-2.518, 5.036, 0.0], [-2.518, 7.553, 0.0], [0.0, 0.0, 0.0], [0.0, 2.518, 0.0], [0.0, 5.036, 0.0], [-2.518, 3.777, 0.89], [-2.518, 6.294, 0.89], [-2.518, 8.812, 0.89], [0.0, 1.259, 0.89], [0.0, 3.777, 0.89], [0.0, 6.294, 0.89], [-1.259, 1.259, 1.78], [-1.259, 3.777, 1.78], [-1.259, 6.294, 1.78], [-1.259, 8.812, 1.78], [-3.777, 6.294, 1.78], [1.259, 3.777, 1.78], [-1.259, 2.518, 2.67], [-1.259, 5.036, 2.67], [-1.259, 7.553, 2.67], [-3.777, 5.036, 2.67], [-3.777, 7.553, 2.67], [1.259, 5.036, 2.67], [0.0, 0.0, 3.561], [0.0, 2.518, 3.561], [0.0, 5.036, 3.561], [-2.518, 2.518, 3.561], [-2.518, 5.036, 3.561], [-2.518, 7.553, 3.561], [-2.521, 8.803, 4.447], [-0.004, 1.27, 4.446], [-0.003, 6.311, 4.453], [0.01, 3.767, 4.457], [-2.523, 3.759, 4.445], [-2.52, 6.302, 4.45], [-1.261, 6.304, 5.336], [1.263, 3.773, 5.347], [-1.26, 3.756, 5.336], [-1.26, 1.274, 5.338], [-1.26, 8.807, 5.342], [-3.781, 6.317, 5.337], [-1.263, 5.03, 6.18], [-3.778, 5.042, 6.18], [1.263, 5.039, 6.189], [-1.259, 7.554, 6.283], [1.25, 2.528, 6.284], [-1.267, 2.516, 6.288], [-2.519, 5.045, 7.031], [0.005, 0.005, 7.03], [-0.001, 5.04, 7.032], [-0.002, 7.558, 7.21], [-0.007, 2.528, 7.212], [-2.526, 7.562, 7.203], [-2.522, 8.918, 8.034], [-2.517, 6.206, 8.035], [-0.006, 3.88, 8.04], [-2.517, 3.877, 8.036], [0.002, 6.207, 8.036], [0.002, 1.167, 8.034], [-3.777, 4.194, 8.874], [1.258, 5.884, 8.876], [1.254, 4.18, 8.884], [-3.776, 5.891, 8.881], [-1.253, 5.895, 8.88], [-1.26, 4.183, 8.888], [-2.54, 7.541, 9.719], [-2.496, 2.536, 9.737], [0.032, 2.536, 9.801], [-0.021, 5.019, 10.419], [-5.038, 5.037, 10.365], [-2.492, 5.079, 10.407], [1.265, 6.798, 12.497], [-1.394, 8.185, 12.336], [-1.239, 4.446, 13.396], [-3.569, 6.285, 13.268], [-0.645, 6.957, 14.629], [1.612, 4.308, 14.062], [-3.152, 4.493, 15.845], [-0.528, 2.053, 15.718], [-2.802, 7.324, 16.184], [-0.146, 4.996, 16.539]]}, "structure_relaxed_in_r2scan": {"lattice_angstrom": [[2.518, 5.035, 0.0], [-5.035, 5.035, 0.0], [-0.27, 0.796, 29.797]], "species": ["Li", "Li", "Li", "Li", "Li", "Li", "C", "C", "C", "C", "C", "C", "C", "C", "C", "C", "C", "C", "C", "C", "C", "C", "C", "C", "C", "C", "C", "C", "C", "C", "C", "C", "C", "C", "C", "C", "C", "C", "C", "C", "C", "C", "C", "C", "C", "C", "C", "C", "C", "C", "C", "C", "C", "C", "C", "C", "C", "C", "C", "C", "C", "C", "C", "C", "C", "C", "C", "C", "C", "C", "C", "C", "C", "C", "C", "C", "C", "C", "C", "C", "C", "C", "C", "C", "C", "C", "C", "C", "C", "C", "C", "C", "C", "C", "C", "C", "C", "C", "C", "C", "C", "C", "C", "C", "C", "C", "C", "C", "C", "C", "C", "C", "C", "C", "C", "C", "C", "C", "C", "C", "C", "C", "C", "C", "C", "C", "C", "C", "C", "C", "C", "C", "C", "C", "C", "C", "C", "C", "Li", "Li", "Li", "Li", "Li", "Li", "Li", "Li", "Li", "Li", "Li", "Li", "Li", "Li", "Li", "Li"], "cartesian_positions_angstrom": [[-1.28, 2.471, -11.268], [1.256, 2.522, -11.198], [-1.24, 7.568, -11.198], [-3.792, 5.033, -10.696], [-1.281, 5.035, -10.629], [1.288, 5.042, -10.58], [0.002, 6.701, -9.744], [-2.517, 3.371, -9.752], [-0.001, 1.659, -9.754], [-2.517, 6.704, -9.748], [-2.516, 8.417, -9.753], [-0.0, 3.374, -9.756], [-1.258, 3.686, -8.92], [-3.777, 6.383, -8.919], [-1.258, 1.354, -8.91], [-1.258, 6.386, -8.914], [-1.259, 8.72, -8.914], [1.26, 3.685, -8.914], [-1.259, 5.035, -8.096], [-3.776, 5.035, -8.098], [1.26, 5.037, -8.093], [-1.258, 2.52, -7.921], [1.257, 2.518, -7.924], [-1.26, 7.556, -7.921], [0.001, 5.038, -7.177], [-5.034, 5.034, -7.174], [-2.519, 5.036, -7.177], [-2.519, 7.552, -7.071], [-0.001, 7.554, -7.071], [0.0, 2.518, -7.071], [0.004, 1.244, -6.231], [-2.517, 8.827, -6.23], [-2.52, 6.279, -6.231], [-0.0, 3.794, -6.232], [-0.0, 6.28, -6.229], [-2.518, 3.793, -6.231], [-3.776, 3.788, -5.34], [-3.776, 6.282, -5.337], [1.262, 6.283, -5.343], [-1.259, 3.789, -5.342], [-1.261, 6.28, -5.341], [1.258, 3.792, -5.342], [-1.259, 7.551, -4.454], [-3.777, 7.556, -4.455], [-1.258, 2.518, -4.454], [-1.259, 5.034, -4.446], [-3.777, 5.035, -4.446], [1.259, 5.038, -4.446], [0.0, 0.0, -3.561], [0.0, 2.518, -3.561], [0.0, 5.036, -3.561], [0.0, 7.553, -3.561], [-2.518, 5.036, -3.561], [-2.518, 7.553, -3.561], [0.0, 1.259, -2.67], [0.0, 3.777, -2.67], [0.0, 6.294, -2.67], [-2.518, 3.777, -2.67], [-2.518, 6.294, -2.67], [-2.518, 8.812, -2.67], [-1.259, 8.812, -1.78], [-3.777, 6.294, -1.78], [1.259, 3.777, -1.78], [-1.259, 1.259, -1.78], [-1.259, 3.777, -1.78], [-1.259, 6.294, -1.78], [-3.777, 5.036, -0.89], [-3.777, 7.553, -0.89], [1.259, 5.036, -0.89], [-1.259, 2.518, -0.89], [-1.259, 5.036, -0.89], [-1.259, 7.553, -0.89], [0.0, 7.553, 0.0], [-2.518, 5.036, 0.0], [-2.518, 7.553, 0.0], [0.0, 0.0, 0.0], [0.0, 2.518, 0.0], [0.0, 5.036, 0.0], [-2.518, 3.777, 0.89], [-2.518, 6.294, 0.89], [-2.518, 8.812, 0.89], [0.0, 1.259, 0.89], [0.0, 3.777, 0.89], [0.0, 6.294, 0.89], [-1.259, 1.259, 1.78], [-1.259, 3.777, 1.78], [-1.259, 6.294, 1.78], [-1.259, 8.812, 1.78], [-3.777, 6.294, 1.78], [1.259, 3.777, 1.78], [-1.259, 2.518, 2.67], [-1.259, 5.036, 2.67], [-1.259, 7.553, 2.67], [-3.777, 5.036, 2.67], [-3.777, 7.553, 2.67], [1.259, 5.036, 2.67], [0.0, 0.0, 3.561], [0.0, 2.518, 3.561], [0.0, 5.036, 3.561], [-2.518, 2.518, 3.561], [-2.518, 5.036, 3.561], [-2.518, 7.553, 3.561], [-2.518, 8.799, 4.451], [0.001, 1.272, 4.452], [-0.001, 6.307, 4.451], [0.004, 3.763, 4.451], [-2.518, 3.764, 4.451], [-2.517, 6.307, 4.45], [-1.26, 6.304, 5.342], [1.26, 3.764, 5.343], [-1.257, 3.762, 5.338], [-1.259, 1.27, 5.34], [-1.26, 8.8, 5.341], [-3.775, 6.31, 5.341], [-1.26, 5.032, 6.182], [-3.776, 5.038, 6.182], [1.259, 5.036, 6.185], [-1.255, 7.552, 6.282], [1.259, 2.518, 6.287], [-1.262, 2.517, 6.283], [-2.519, 5.033, 7.033], [0.002, -0.003, 7.034], [-0.0, 5.032, 7.032], [0.0, 7.55, 7.21], [-0.004, 2.517, 7.206], [-2.513, 7.551, 7.203], [-2.519, 8.905, 8.025], [-2.519, 6.196, 8.024], [0.001, 3.871, 8.024], [-2.518, 3.869, 8.03], [0.001, 6.196, 8.03], [0.0, 1.164, 8.029], [-3.778, 4.182, 8.87], [1.258, 5.878, 8.869], [1.258, 4.177, 8.869], [-3.776, 5.885, 8.864], [-1.258, 5.874, 8.86], [-1.258, 4.191, 8.864], [-2.555, 7.537, 9.66], [-2.51, 2.514, 9.681], [0.039, 2.528, 9.724], [-0.009, 4.97, 10.413], [-5.042, 5.039, 10.328], [-2.503, 5.07, 10.397], [1.303, 6.88, 12.216], [-1.479, 8.184, 12.055], [-1.238, 4.458, 13.525], [-3.58, 6.255, 13.302], [-0.6, 7.085, 14.425], [1.678, 4.338, 14.139], [-3.15, 4.572, 15.904], [-0.487, 2.186, 15.607], [-2.673, 7.337, 16.261], [-0.104, 5.203, 16.645]]}}], "run_times": ["structure search with the learned potential PET-MAD, 3 runs (100 to 154 atoms): 413 to 564 s each on 16 vCPUs (AMD EPYC, Intel Xeon).", "r²SCAN relaxation in our DFT code, 3 runs (100 to 154 atoms): 136 to 249 s each on 16 vCPUs (AMD EPYC).", "r²SCAN single point in our DFT code (100 atoms): 75 s on 16 vCPUs (AMD EPYC).", "r²SCAN single point in our DFT code, 2 runs (100 to 154 atoms): 43 to 62 s each on 16 vCPUs (AMD EPYC, Intel Xeon)."]}